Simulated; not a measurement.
{"formula": "AcScF6", "space_group": "R-3", "property": "doping limits", "method": {"name": "r²SCAN supercells of the charged native defects, at one k-point, corrected for their size, and set against HSE06's band edges", "program": "VASP 6.6.1, with our DFT code for the band edges and the permittivity, and pydefect 0.10.1 for the correction", "known_error": "Where two crystals' limits differed by 0.75 eV or more, the one with the lower value had reached the higher measured carrier density in 26 of 26 p-type pairs, mostly against three oxides, and 36 of 47 n-type ones, and in wide gaps the limits can be too hopeful by 0.7 eV or more."}, "notes": ["The limits are from vacancies of Sc, Ac and F; interstitial Sc, Ac and F; the antisites F on Sc, F on Ac, Sc on F and Ac on F. Net charges are in brackets, with any spin. With its electrons paired, each is taken at its usual charges, or, if it has none, at growing charges of both signs, up to one that is too great for it, and beyond 4 only as far as its ions' full charges lead. Unpaired electrons are tried where one of those states has a level for them. A listed state needn't be the defect's stable one anywhere in the gap, and at a high charge may include carriers that the host traps beside it. The supercell has 48 atoms, and its images lie 10.6 Å apart. There, at one mean-value k-point, away from Γ, VASP relaxed 44 defect structures with PBEsol, and then, with r²SCAN, each defect's best at each charge that it held. A relaxation stops, often at its first step in the second functional, once it is predicted to gain under 4 meV more in the first or 8 meV in the second, and that gain is counted. One that runs out of steps may have up to 50 meV left. The size correction (after Kumagai and Oba) uses a static permittivity of 6.7 to 7.2 by axis.", "A limit is the Fermi level at which the first of these native defects costs nothing, and says nothing of whether a dopant dissolves or is shallow. The growth may be as rich in F as the element is at 0 K, and isn't limited by the hot gas.", "The remaining notes are on the crystal's structure and ground state.", "The gap of a halide in r²SCAN is typically 25 to 35% too narrow, by our tests."], "structure": {"cell": {"a": 6.074, "c": 15.434}, "sites": [["Sc", "3a", 0, 0, 0], ["Ac", "3b", 0, 0, 0.5], ["F", "18f", 0.0327, 0.4415, 0.7424]], "relaxed_in": "r²SCAN", "starting_structure": "a calculated one from the Alexandria database"}, "values": {"host_band_gap_eV": 9.04, "p_type_limit_above_valence_band_eV": null, "n_type_limit_below_conduction_band_eV": null, "growth_for_these_limits": "the best for each doping", "are_only_lower_bounds": true}, "ground_state": {"method": "r²SCAN", "program": "our DFT code", "energy_above_hull_meV_per_atom": 115, "magnetic_order": "none"}, "notes_on_the_results": {"notes": ["Aligned by the mean electrostatic potential, HSE06's valence-band top lies 1.04 eV below r²SCAN's, and its conduction-band bottom 0.19 eV above r²SCAN's, whose gap is 7.80 eV with the supercell's settings. These values leave out spin–orbit coupling, which narrows the ground state's gap by 0.09 eV. HSE06 can make a gap this wide too narrow, and both limits too hopeful. In our tests the limits were up to 0.7 eV too hopeful in main-group oxides and nitrides, and the gaps fell shortest in salts, while those of titanates and a tantalate were about right. The chemical potentials are bounded by the crystal's competing phases, calculated in our DFT code with r²SCAN at 0 K. Any lower form of its own formula is ignored. These energies put the crystal 115 meV per atom above its competing phases of other formulas, so it is taken as level with them, which narrows the chemical potentials' range or fixes them. No growth is in equilibrium with so unstable a crystal. Its own atoms' chemical potentials are on average 0.12 eV higher than those that are used, and one element's may be many times that, which could shift a limit either way.", "p-type limit: not settled, since the whole cell rearranged around interstitial Ac (3+), F on Ac (4+) and Ac on F (4+), which might pin first. The structures that did settle put it at 0.83 eV or more, counted from the valence-band top into the gap. With the Fermi level at that value, interstitial Sc (3+) costs nothing. This is with chemical potentials, counted from the elements at 0 K, of −17.02 eV for Sc, −18.31 eV for Ac and 0.00 eV for F, in equilibrium with F₂, solid AcF₃ (structure by analogy) and solid ScF₃ from the Materials Project.", "In that growth, with the Fermi level at the valence-band top, the formation energies, in the order in which the donors would pin it, are −2.49 eV for interstitial Sc (3+), −0.76 eV for interstitial F (+), −0.56 eV for the F vacancy (+), 3.89 eV for interstitial Sc (2+, spin 1/2) and 3.96 eV for F on Sc (2+, spin 1). For F on Sc (+), Sc on F (2+), Sc on F (4+) and Ac on F (2+) there is only a rough estimate from PBEsol, by which each would pin the Fermi level later. Interstitial Sc (3+) has 6 F at 2.03 to 2.13 Å, and 3 F atoms have moved 0.6 to 0.7 Å towards it.", "n-type limit: not settled, since the whole cell rearranged around the Sc vacancy (3−), which might pin first. The structures that did settle put it at 0.74 eV or more, counted from the conduction-band bottom into the gap. With the Fermi level at that value, interstitial F (−) costs nothing. This is with chemical potentials, counted from the elements at 0 K, of 0.00 eV for Sc, −1.28 eV for Ac and −5.67 eV for F, in equilibrium with elemental Sc, solid AcF₃ (structure by analogy) and solid ScF₃ from the Materials Project.", "In that growth, with the Fermi level at the conduction-band bottom, the formation energies, in the order in which the acceptors would pin it, are −0.74 eV for interstitial F (−), 0.24 eV for the F vacancy (−) and 1.03 eV for the Ac vacancy (3−). For the Ac vacancy (2−), F on Sc (2−), F on Ac (2−), F on Ac (4−), F on Ac (3−), Sc on F (2−), Sc on F (4−), Ac on F (2−) and Ac on F (4−) there is only a rough estimate from PBEsol, by which each would pin the Fermi level later. Interstitial F (−) has 1 Sc at 2.22 Å, 2 F at 2.51 Å and 2 Ac at 2.70 to 2.78 Å, and one F atom has moved 1.2 Å away from it.", "F on Sc (4+) is left out, since it doesn't hold that charge here, and takes electrons from the valence band or from distant atoms. F on Ac (2+), F on Sc (4−) and F on Ac (−) are left out, since each gave no energy, so a limit may in truth lie deeper in the gap. Whether a defect holds a charge was tested only in PBEsol or r²SCAN, so a state that is left out might be held with the Fermi level between r²SCAN's band edge and HSE06's. One of the runs for each of F on Sc (2+, spin 1), F on Sc (4+) and F on Ac (4+) gave no usable energy, so a cheaper form may have been missed. A hole or an electron in a wide orbital that is made of a band's own states is taken to move with that band's edge from r²SCAN to HSE06. The formation energies above include that change, which is 2.08 eV for F on Sc (2+, spin 1)."]}, "run_times": {"this_property": ["Our DFT code, r²SCAN single point (8 atoms, 4×4×4 k-mesh): 4 s on 4 vCPUs (AMD EPYC).", "Our DFT code, HSE06 single point with band energies (8 atoms, 3×3×3 k-mesh, bands at 4 k-points): 77 s on 16 vCPUs (Intel Xeon).", "Our DFT code, r²SCAN single point with band energies (8 atoms, 5×5×5 k-mesh, bands at 4 k-points): 10 s on 4 vCPUs (AMD EPYC).", "Our DFT code, r²SCAN DFPT Γ-point phonons, permittivity and Born charges with their ground state (8 atoms, 4×4×4 k-mesh): 92 s on 16 vCPUs (Intel Xeon).", "pydefect, finite-size charge corrections, 45 runs: 1 to 4 s each on 4 vCPUs, summing to 98 s.", "Our DFT code, r²SCAN DFPT permittivity and Born charges with their ground state (8 atoms, 4×4×4 k-mesh): 44 s on 16 vCPUs (Intel Xeon).", "Our DFT code, RPA@r²SCAN dielectric matrix at one q-point with its ground state (8 atoms, 4 k-points, 686 empty bands, 150 eV screening cutoff): 18 s on 16 vCPUs (Intel Xeon).", "Our DFT code, DD-RSH-CAM single point (8 atoms, 3×3×3 k-mesh): 14 s on 16 vCPUs (Intel Xeon).", "Our DFT code, DD-RSH-CAM's screened stand-in single point with band energies (8 atoms, 3×3×3 k-mesh, bands at 4 k-points): 59 s on 16 vCPUs (Intel Xeon).", "Its runs, timed or not, include those on the perfect crystal, and any on an element, but not those behind its hull of competing phases."]}}